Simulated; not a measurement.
{"formula": "As2S5", "space_group": "Fdd2", "property": "relaxed structure and formation energy", "method": {"name": "r²SCAN+rVV10", "program": "dft", "known_error": "On compounds with a large volume per atom in our tests, it missed measured formation enthalpies by 0.06 eV per atom and volumes by 1.7% on average. Its competing phases and elements may have used one too. Put on one zero, their energies agreed within 0.13 meV per atom in nine of ten, but about one magnetic run in fifty ended in another state."}, "notes": ["The hull is built from a list of measured and predicted phases of these elements, in the same method. Most of those were relaxed by a learned potential and then loosely by DFT, which in a few left the potential's cell as it was.", "A label such as S1 counts that element's sites, in the structure's order.", "The formation energy is relative to grey As and orthorhombic S₈.", "Our list of phases has no other structure of this formula, so none was compared.", "The gap in r²SCAN+rVV10 is typically 20 to 30% too narrow, by our tests."], "values": {"formation_energy_eV_per_atom": -0.058, "energy_above_hull_meV_per_atom": 65, "cohesive_energy_eV_per_atom": 3.13, "band_gap_eV": 2.29, "gap_is_direct": false, "least_direct_gap_eV": 2.4, "density_g_per_cm3": 2.67, "volume_Å3_per_atom": 27.53, "magnetic_order": "none", "dimensions_of_bonding": 3, "is_polar": true, "nearest_neighbours_Å": {"S–S": 2.05, "As–S": 2.27}, "neighbours": {"As": "3 S (1 at 2.27, 1 at 2.28 and 1 at 2.35 Å) [AsS₃ trigonal pyramid]", "S1": "2 As at 2.27 Å (95° apart)", "S2": "1 S at 2.05 Å and 1 As at 2.28 Å (S–S–As 92°)", "S3": "1 S at 2.05 Å and 1 As at 2.35 Å (S–S–As 104°)"}, "lowest_mixture_of_other_formulas": [{"formula": "As2S3", "space_group": "P2_1/c", "share_of_atoms": 0.714, "formation_energy_eV_per_atom": -0.172, "structure_is_from": "the Materials Project"}, {"formula": "S", "share_of_atoms": 0.286}], "energy_above_that_mixture_meV_per_atom": 65}, "measured": ["Measured on As2S5 (amorphous): formation enthalpy -146 kJ/mol (298.15 K).", "Measured on As2S5 (phase not stated): formation enthalpy -35 kcal/mol (298 K).", "Measured on As2S5 (phase not stated): formation enthalpy -146 kJ/mol (298 K).", "Measured on As2S5 (amorphous): optical gap 2.2 eV (optical absorption edge)."], "structure": {"cell": {"a": 10.82, "b": 22.8, "c": 6.249}, "sites": [["As", "16b", 0.0808, 0.0623, 0], ["S", "8a", 0, 0, 0.2463], ["S", "16b", 0.0248, 0.1501, 0.1467], ["S", "16b", 0.0815, 0.4423, 0.2496]], "relaxed_in": "r²SCAN+rVV10", "before_relaxation": {"source": "a calculated one from the Open Quantum Materials Database", "space_group": "Fdd2", "cell": {"a": 10.991, "b": 22.909, "c": 6.482}, "sites": [["As", "16b", 0.0776, 0.0625, 0], ["S", "8a", 0, 0, 0.2421], ["S", "16b", 0.0216, 0.1512, 0.1393], ["S", "16b", 0.0838, 0.4433, 0.2558]]}}, "notes_on_the_results": {"notes": ["DFT reaches this structure both by itself and after a learned potential has taken the relaxation's first steps. No distortion of lower symmetry was looked for, except any that an order of spins or orbitals brings, so the crystal may be unstable against one.", "Through its 3 S, As shares a corner with 1 As (As–S–As 95°).", "No moments survive from a start with parallel spins.", "The band gap is indirect, from the zone-boundary point k = (0.5, 0.5, 0.5) to a point near k = (1, 1, 0.16). The least direct gap lies at a point near k = (0, 0, 0.67). Here k is in the reciprocal axes of the conventional cell."]}, "run_times": {"relaxation_and_ground_state": ["The learned potential PET-MAD, first guess at the structure, which DFT may not use (14 atoms): 13 s on 4 vCPUs (AMD EPYC).", "r²SCAN+rVV10 single point, 3 runs (14 atoms): from 20 s (20 k-points, spin-polarised) to 30 s (24 k-points, spin-polarised) on 4 vCPUs (Intel Xeon), summing to 78 s.", "r²SCAN+rVV10 relaxation, 3 runs (14 atoms): from 16 s (15 k-points, 6 steps) to 58 s (20 k-points, 8 steps) on 4 vCPUs (Intel Xeon Platinum 8488C), summing to 97 s.", "r²SCAN+rVV10 single point with band energies (14 atoms, 24 k-points, bands at 57 k-points): 12 s on 16 vCPUs (Intel Xeon).", "r²SCAN+rVV10 single point with band energies (14 atoms, 24 k-points, bands at 46 k-points): 22 s on 4 vCPUs (AMD EPYC 9R45).", "Together these used 17 vCPU-minutes."]}}